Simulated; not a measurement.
{"formula": "Rb2TbScTe4", "space_group": "P2/m", "property": "point defect", "of": {"defect": "interstitial H"}, "method": {"name": "HSE06 supercell at one k-point, with the atoms held where r²SCAN+rVV10 left them after a search in PBEsol, and corrected for its size", "program": "VASP 6.6.1, with our DFT code for the band gap and the permittivities, and pydefect 0.10.1 for the correction", "known_error": "Hydrogen's levels were 0.09 eV from measured ones on average in eight semiconductors."}, "notes": ["Charges from +1 to −1 were calculated, in a supercell of 48 atoms whose images lie 9.8 Å apart. There, at one mean-value k-point, away from Γ, VASP relaxed twelve defect structures with PBEsol, and then, with r²SCAN+rVV10, the best at each charge that the defect held. A relaxation stops, often at its first step in the second functional, once it is predicted to gain under 4 meV more in the first or 8 meV in the second, and that gain is counted. One that runs out of steps may have up to 50 meV left. The size correction (after Kumagai and Oba) uses a static permittivity of 7.8 to 15.7 by axis.", "Only its likeliest places were calculated, so a lower one may have been missed. Only the nearest neighbours are listed, so longer bonds may be left out.", "The remaining notes are on the crystal's structure and ground state.", "Tb is calculated as trivalent, with its 4f electrons held in the core, so their moment and levels are left out. Its PAW file is pslibrary's, regenerated with an added f projector that was set by agreement with VASP.", "The gap in r²SCAN+rVV10 is typically 20 to 30% too narrow, by our tests."], "caution": "Some of these results are doubtful; see the notes after them.", "values": {"host_band_gap_eV": 1.72, "stable_charges": null, "transition_levels": [{"charges": "+1/-1", "above_valence_band_eV": null, "below_conduction_band_eV": null}]}, "structure": {"cell": {"a": 7.626, "b": 4.399, "c": 8.792, "beta": 106.77}, "sites": [["Rb", "1a", 0, 0, 0], ["Rb", "1e", 0.5, 0.5, 0], ["Tb", "1f", 0, 0.5, 0.5], ["Sc", "1g", 0.5, 0, 0.5], ["Te", "2m", 0.2438, 0, 0.6996], ["Te", "2n", 0.2789, 0.5, 0.3059]], "relaxed_in": "r²SCAN+rVV10", "starting_structure": "a calculated one from the Alexandria database"}, "ground_state": {"method": "r²SCAN+rVV10", "program": "our DFT code", "energy_above_hull_meV_per_atom": 8, "magnetic_order_without_4f_moments": "none"}, "notes_on_the_results": {"notes": ["VASP then ran HSE06 on two of the defect's structures and on the perfect cell, with the atoms held. Those are the states that were stable in r²SCAN or might become so, and the hybrid hasn't tested any other charge. The valence-band top is the perfect cell's highest level, moved by r²SCAN's step from its k-point to the true top, and the gap of 1.7 eV is HSE06's by our DFT code. Spin–orbit coupling is left out, and may narrow that gap by up to a few tenths of an eV. The 4f electrons of Tb are held in the core, so any band edge, level or trapping that they would bring is left out.", "As the Fermi level rises through the gap, the defect's charge seems to go from +1 to −1. (+1/−1) isn't settled: at a charge of 0, the search for a trapped hole found only one that has at most a quarter of its orbital on any one atom, and whose depth this method can't give. Such a carrier can still be a small polaron that one atom shares with its neighbours. By r²SCAN or r²SCAN+rVV10, with the self-interaction taken out, most that we examined had over two thirds of their orbital on seven atoms. Whatever that state's energy, the charges +1 and −1 cross 0.84 eV above the valence-band top and 0.87 eV below the conduction-band bottom, so the acceptor level is at least that deep. The charge of +1 may not be stable at all, since the state at a charge of 0 may lie lower.", "Counting from the valence-band top, the study from r²SCAN+rVV10's energies, in the same gap, has (+1/−1) unsettled at 0.77 eV.", "At a charge of +1, it has 1 Te at 1.72 Å. At a charge of −1, it has 1 Sc at 2.12 Å and 2 Tb at 2.34 Å."]}, "run_times": {"this_property": ["Our DFT code, r²SCAN single point, 2 runs (8 atoms): 7 s (36 k-points) and 17 s (140 k-points) on 4 vCPUs (Intel Xeon).", "Our DFT code, r²SCAN single point with band energies (8 atoms, 36 k-points, bands at 96 k-points): 14 s on 16 vCPUs (Intel Xeon).", "Our DFT code, r²SCAN single point with band energies, 2 runs (8 atoms): 12 s (36 k-points, bands at 21 k-points) and 13 s (72 k-points, bands at 4 k-points) on 4 vCPUs (Intel Xeon).", "Our DFT code, HSE06 single point with band energies (8 atoms, 48 k-points, bands at 1 k-point): 1.9 min on 16 vCPUs (Intel Xeon).", "Our DFT code, r²SCAN DFPT Γ-point phonons, permittivity and Born charges with their ground state (8 atoms, 80 k-points, 384-point k-mesh for the field's response in a reduced basis, 672-point k-mesh for the sum of the electric susceptibility): 9.0 min on 16 vCPUs (Intel Xeon).", "pydefect, finite-size charge corrections, 22 runs: 2 to 4 s each on 4 vCPUs (AMD EPYC), summing to 54 s.", "Its runs, timed or not, include those on the perfect crystal, and the semilocal search for the defect's structures."]}}